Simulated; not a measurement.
{"film": "amorphous In–Ga–Zn oxide (In:Ga:Zn = 5:1:3)", "defect": "one or two trapped holes", "series": "Trapped holes in amorphous In–Ga–Zn oxide (In:Ga:Zn = 5:1:3), from site to site", "method": "Plane-wave PAW DFT in our DFT code, at the one k-point (¼, ¼, ¼) and at the film's own fixed lattice. r²SCAN found the structures, with the middle of a smooth cutoff at 330 eV in the searches and then at 540 eV. HSE06, DD-PBE0 and HISS are single points at those structures, at 510 eV. DD-PBE0 has 1/ε∞ = 0.255 of exact exchange, by the film's calculated ε∞, and HISS is a double range-separated hybrid. An even number of electrons was relaxed without spin, and then tested for a lower magnetic state in r²SCAN, but not in the hybrids. \"HSE06, relaxed\" is no single point, but has each structure converged again in HSE06. At each charge DFT relaxed starting structures about the site. Where a first round of those gave a form of the wanted sort, with an even number of electrons, a learned potential proposed more. The lowest form of that sort was taken, which needn't be the lowest in the cell. Where hops were searched, it then settled, step by step, into any lower minimum that it reaches with its charge kept, either over less than 0.2 eV or, if that minimum is no hop away, by a way no higher than its lowest hop. The film wasn't annealed about it. No atom comes or goes, and charge 0 is the perfect film. At +2 two O are bonded, as a peroxide. The first starts lay within about 3.5 Å of the chosen O, and were followed wherever they relaxed to. At +1 one hole is trapped, within 4.2 Å of the chosen O, and may lie on other atoms. A single hole counts as trapped if two atoms have at least 0.45 of its spin in r²SCAN, by Hirshfeld's moments. r²SCAN tends to spread a hole, and to distort the film too little about it. It may find none where a hybrid would, and the hybrids' single points may bind one too weakly. That, or a missed form, would make the correlation energy U too low. So a hole was also relaxed in HSE06 directly, with the metals pushed back from one O near the defect, and the spin set there. It began from r²SCAN's lowest minimum, or from the form with no hole, and r²SCAN's starts may include its result. In \"HSE06, relaxed\", levels and comparisons between sites take the lower of the two forms, unless that hole went over 4.2 Å away. Where it's over 0.1 eV the lower, those comparisons leave out the other methods' values that involve this charge, as a film's means always do. They leave out those values in every method where HSE06's hole didn't stay at the defect, and r²SCAN's lies over 0.2 eV above one that spread or went elsewhere. A formation energy has the Fermi level at the same method's conduction edge and has Kumagai and Oba's correction for a charge's images. A level (q/q′) is the Fermi level at which those charges' lowest forms tie. Unless they say otherwise, levels are counted from the same method's conduction edge in the perfect cell, with its atoms at rest, so a positive one is in the band. The valence edge is that cell's highest filled level, and a level under it means that the holes would rather be in the band. Two charges' forms may lie at different places, and what is calculated from both then includes the energy of that move. The edges are from a 2×2×2 mesh through Γ. Electrons that spread over more than a quarter of the atoms are the band's, and give no value. Atoms' charges and spins, lengths and harmonic wavenumbers are r²SCAN's, the last with all but the defect's own atoms held. A free energy adds the ideal gases, those atoms' modes and an O₂'s spin states, less the chosen O's three modes for each O of the film that those atoms include or replace, and no other change in the film's vibrations or edges. To see whether the glass itself had relaxed, each of r²SCAN's forms was undone and relaxed, which can miss a gain. A form one hop away wasn't, and may include one. It's the end of a hop that was recorded, and others may end lower. In, Ga and Zn count as bonded to O, F or N within 2.65, 2.35 and 2.5 Å, and to Cl within 0.35 more. Two anions are bonded within 2.1 Å, or 2.3 with Cl. A metal's count of O leaves out an added O₂. Its bond to O is broken or made if it passes that length by 0.15 Å on both sides. Coordinates are in Å from the middle of the defect's anions, or from the O that has most of a lone hole, as are a form's distances to the chosen site and to other forms. The film's change leaves out any atom that is added or taken out, with its bonds.", "film's_making": "The film is modelled by 6 cubic, periodic and stoichiometric cells of 168 atoms, with no surface and no hydrogen of their own. A learned potential cooled each from a melt, at 10 K/ps from 1,900 to 700 K, at no pressure. 2 more of this film's cells were dropped for beginning to crystallise. r²SCAN relaxed the cells to zero pressure, though a cube keeps a shear stress of about 1 GPa, and aged them: it put a vacancy (neutral, and +2) or a proton at each O, or a hydride beside each metal atom, relaxed, undid that and relaxed again, and kept any form that was over 0.04 eV lower with no O–O or metal–metal bond. A wider search can still find lower ones. A sputtered or ALD film isn't made so, and its structure may differ.", "known_errors": "At 30 sites of ten such defects in three compositions, r²SCAN's search was repeated with up to twice the starts and other random shakes. Of their 55 forms, 51 kept their energy within 0.05 eV. The other four differed by 0.3 to 0.5 eV (20 to 35% of r²SCAN's mean gap), two each way, so a search can miss a lower form. In cells four times as large, relaxed again in r²SCAN at the lower cutoff and with no new search, 55 formation energies moved by 0.13 eV, and 39 levels by 0.12 (root mean squares; both about 9% of that gap). Those of charged added O, of two holes and of two trapped electrons moved by up to 0.5. One lone hole spread further there. At the same structures, 16 r²SCAN levels differed in VASP by 0.04 eV, and 47 formation energies by 0.08 (root mean squares; 3 and 6% of that gap). From each method's conduction edge, 27 two-electron levels of added O, and of N, F or Cl in an O's place, lay on average 0.60 eV higher in r²SCAN than in the RPA with G₀W₀'s edge, and 0.42 higher in HSE06 (20 and 14% of G₀W₀'s gap). DD-PBE0's and HISS's differed from the RPA's by 2 and 4% of it (root mean squares).", "lab_check": "No energy or level of this defect in an amorphous film was compared with a measurement, so those and their trends with composition are unchecked. We found no sound measured energy of a peroxide of In, Ga or Zn. In crystals, the enthalpies of making Li₂O₂, SrO₂ and BaO₂ from their metals' oxides and O₂ were compared with measured ones, at 298 K and with r²SCAN's harmonic modes. HSE06's were too high by 0.29 eV for each added O (a root mean square; 49% of their size), which misses our bar of 0.2 eV, DD-PBE0's by 49%, HISS's by 41% and r²SCAN's by 27%. HSE06's changes between metals were off by 17% of the measured changes, within our bar of 50%. In crystalline β-Ga₂O₃ a spin resonance is put down to a hole that traps itself on one O, though that is disputed. r²SCAN's search found none there, which is a miss. HSE06's direct relaxation was added after that, and so doesn't count, but traps one, with its level 0.14 eV (3% of the gap) over the valence edge. HSE06's gap of amorphous InGaZnO₄ is 21% under measured ones, and DD-PBE0's and HISS's are 8 to 9% over.", "cell": {"atoms": "In40 Ga8 Zn24 O96", "side_Å": 12.97, "film's_density_g/cm³": 6.31}, "site": "cell 5, site 87, an O that was chosen for having the largest share of its cell's highest filled level in r²SCAN", "that_O_in_the_perfect_film": {"its_metals_(and_how_many_O_each_has)": "Zn at 1.98 Å (5 O), Ga at 1.99 Å (5 O), Zn at 2.16 Å (5 O), In at 2.16 Å (6 O)", "Bader_charge_e": -1.31, "electron's_potential_energy_over_the_mean_at_O_eV": 0.44, "atoms_within_3.5_Å_of_it_xyz": "O 0.00 0.00 0.00; Zn -0.25 -1.95 0.14; Ga -0.48 0.17 -1.92; Zn -1.68 1.28 0.40; In 2.08 -0.09 0.59; O -0.98 1.95 -1.35; O -1.12 -1.63 -1.65; O 2.18 1.88 -0.25; O 1.77 -2.25 0.72; O 1.41 -0.17 2.67; O -0.64 2.67 1.43; Zn 0.46 3.18 -0.18; O -2.32 0.56 2.16; O 0.88 0.51 -3.12; In -0.38 1.23 3.04; O -0.86 -2.52 1.96; Zn 2.38 1.16 -2.12; O 3.24 -0.46 -1.23"}, "cell's_gap_eV": {"r²SCAN": 0.99, "HSE06": 2.06, "DD-PBE0": 2.79, "HISS": 2.96, "HSE06, relaxed": 2.12}, "calculated_static_permittivity_in_the_correction": 14.3, "charges": [{"charge": "+2", "starting_structures": "49, of which 4 shared their charge with a band, or had no bond to hold it", "it_is": "a peroxide ion", "bonds": ["O–O at 1.489 Å"], "its_anions": [{"atom": "O", "its_metals_(and_how_many_O_each_has)": "In at 2.13 Å (6 O), In at 2.24 Å (6 O)", "Bader_charge_e": -0.69}, {"atom": "O", "its_metals_(and_how_many_O_each_has)": "In at 2.19 Å (6 O), In at 2.27 Å (6 O), In at 2.64 Å (6 O)", "Bader_charge_e": -0.72}], "from_the_chosen_site_Å": 2.7, "film's_change": {"furthest_move": "O by 2.04 Å", "move_over_0.5_Å": "3 O", "bonds_broken": "2 In–O, 1 Ga–O and 2 Zn–O", "bonds_made": "1 In–O"}, "atoms_within_3.5_Å_xyz": "O -0.41 0.29 -0.55; O 0.41 -0.29 0.55; In 1.20 0.09 -1.94; In -1.69 1.64 0.69; In 0.20 -2.46 0.36; In 2.07 1.09 1.26; O 0.63 -1.98 -1.74; O -1.91 0.00 1.99; O 0.27 2.55 1.03; O 2.88 0.03 -0.70; Zn -1.32 -1.76 -2.10; Ga -0.46 -0.60 2.96; O -1.97 -2.40 -0.37; O 1.08 0.47 3.09; O 0.04 -2.33 2.44", "its_own_atoms'_wavenumbers_cm⁻¹": [860, 503, 441, 323, 273, 198], "formation_energy_eV": {"r²SCAN": 2.15, "HSE06": 2.39, "DD-PBE0": 3.04, "HISS": 3.23, "HSE06, relaxed": 2.5}, "of_which_the_images'_correction_in_r²SCAN_eV": 0.33}, {"charge": "+1", "starting_structures": "11, of which 1 spread the hole over many atoms", "atoms_with_at_least_0.1_of_the_hole's_spin": [{"atom": "O", "its_metals_(and_how_many_O_each_has)": "Zn at 1.93 Å (5 O), Ga at 2.02 Å (5 O), In at 2.22 Å (6 O), Zn at 2.31 Å (5 O)", "Bader_charge_e": -1.14, "spin": 0.29}, {"atom": "O", "its_metals_(and_how_many_O_each_has)": "Zn at 1.95 Å (5 O), Ga at 1.95 Å (5 O), Zn at 2.01 Å (4 O), In at 2.35 Å (6 O)", "Bader_charge_e": -1.18, "spin": 0.23, "from_the_first_Å": 2.46}, {"atom": "Zn", "Bader_charge_e": 1.38, "spin": 0.12, "from_the_first_Å": 1.93}, {"atom": "O", "its_metals_(and_how_many_O_each_has)": "Zn at 1.96 Å (4 O), Zn at 2.01 Å (5 O), In at 2.11 Å (5 O), In at 2.15 Å (6 O)", "Bader_charge_e": -1.23, "spin": 0.11, "from_the_first_Å": 3.88}], "from_the_chosen_site_Å": 0.08, "film's_change": {"furthest_move": "Zn by 0.11 Å"}, "atoms_within_3.5_Å_xyz": "O 0.00 0.00 0.00; Zn -0.19 -1.92 0.12; Ga -0.51 0.27 -1.94; In 2.13 -0.03 0.62; Zn -1.78 1.40 0.43; O -1.12 -1.55 -1.55; O -0.99 1.99 -1.30; O 1.73 -2.18 0.71; O 2.14 1.93 -0.23; O 1.42 -0.10 2.67; O -0.66 2.72 1.44; O -0.84 -2.42 1.95; O -2.33 0.64 2.18; O 0.85 0.59 -3.11; Zn 0.44 3.26 -0.14; In -0.39 1.31 3.07; Zn 2.36 1.23 -2.11; O 3.24 -0.38 -1.22", "formation_energy_eV": {"r²SCAN": 1.03, "HSE06": 1.65, "DD-PBE0": 2.0, "HISS": 2.3, "HSE06, relaxed": 1.62}, "of_which_the_images'_correction_in_r²SCAN_eV": 0.09, "the_hole_as_it_relaxed_in_HSE06_directly,_with_that_method's_lengths_and_spins": {"atoms_with_at_least_0.1_of_the_hole's_spin": [{"atom": "O", "its_metals_(and_how_many_O_each_has)": "Zn at 1.99 Å (5 O), Ga at 2.02 Å (5 O), In at 2.28 Å (6 O), Zn at 2.38 Å (5 O)", "spin": 0.51}, {"atom": "O", "its_metals_(and_how_many_O_each_has)": "Ga at 1.93 Å (5 O), Zn at 1.96 Å (5 O), Zn at 2.01 Å (4 O), In at 2.49 Å (6 O)", "spin": 0.32, "from_the_first_Å": 2.33}], "from_the_chosen_site_Å": 0.09, "from_the_other_charges'_forms_Å": {"+2": 2.7}, "film's_change": {"furthest_move": "O by 0.45 Å", "bonds_broken": "2 In–O"}, "formation_energy_eV": {"HSE06, relaxed": 1.62}}}], "between_the_charges'_forms_in_r²SCAN_Å": {"+2 and +1": 2.7}, "levels_from_the_conduction_edge_eV": {"(+2/0)": {"r²SCAN": -1.08, "HSE06": -1.19, "DD-PBE0": -1.52, "HISS": -1.62, "HSE06, relaxed": -1.25}, "(+2/+1)": {"r²SCAN": -1.12, "HSE06": -0.74, "DD-PBE0": -1.04, "HISS": -0.93, "HSE06, relaxed": -0.88}, "(+1/0)": {"r²SCAN": -1.03, "HSE06": -1.65, "DD-PBE0": -2.0, "HISS": -2.3, "HSE06, relaxed": -1.62}}, "those_levels_over_the_valence_edge_eV": {"(+2/0)": {"r²SCAN": -0.09, "HSE06": 0.86, "DD-PBE0": 1.28, "HISS": 1.35, "HSE06, relaxed": 0.87}, "(+2/+1)": {"r²SCAN": -0.13, "HSE06": 1.32, "DD-PBE0": 1.76, "HISS": 2.03, "HSE06, relaxed": 1.24}, "(+1/0)": {"r²SCAN": -0.05, "HSE06": 0.4, "DD-PBE0": 0.79, "HISS": 0.67, "HSE06, relaxed": 0.5}}, "correlation_energy_U,_the_second_electron's_level_less_the_first's_eV": {"r²SCAN": 0.08, "HSE06": -0.92, "DD-PBE0": -0.96, "HISS": -1.36, "HSE06, relaxed": -0.74}, "notes": ["In r²SCAN the level (+2/0) is under the valence edge, so that charge's holes would rather be in the band.", "In r²SCAN the level (+2/+1) is under the valence edge, so that charge's holes would rather be in the band.", "In r²SCAN the level (+1/0) is under the valence edge, so that charge's holes would rather be in the band."], "note_on_the_runs": "A run of rough relaxations has up to four, with the time of all and the steps of the longest.", "run_times": ["rough r²SCAN relaxations of a search, in our DFT code, 32 runs (168 atoms): 96 to 1,324 s each on 4 vCPUs (AMD EPYC, Intel Xeon).", "relaxations with a learned potential, and not DFT (168 atoms): 7 s on one shared H100.", "r²SCAN relaxation and single point, in our DFT code, 3 runs (168 atoms): 267 to 513 s each on 8 vCPUs (AMD EPYC, AMD EPYC 9755).", "single points in HSE06, DD-PBE0, HISS, with the search for lower states, in our DFT code, 2 runs (168 atoms): 44 to 119 s each on one H100.", "HSE06 relaxation and single point, in our DFT code, 3 runs (168 atoms): 24 to 64 s each on one H100.", "r²SCAN force constants by finite differences, in our DFT code, 2 runs (168 atoms): 275 to 733 s each on 8 vCPUs (AMD EPYC 9755).", "rough r²SCAN relaxations of a search, in our DFT code (168 atoms): 63 s on 8 vCPUs (AMD EPYC).", "single points in HSE06, DD-PBE0, HISS, with the search for lower states, in our DFT code (168 atoms): 54 s on one H200.", "HSE06 relaxation and single point, in our DFT code (168 atoms): 24 s on one H200.", "single points in r²SCAN, HSE06, DD-PBE0, HISS, with the search for lower states, in our DFT code (168 atoms): 136 s on one H200.", "single points in HSE06, with the search for lower states, in our DFT code (168 atoms): 36 s on one H200."]}